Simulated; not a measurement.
{"formula": "Pt", "space_group": "Fm-3m", "property": "orbital make-up of the electronic states", "method": {"name": "r²SCAN, with Löwdin's projections of the states", "program": "our DFT code", "known_error": "In our tests on 61 crystals, our DFT code and VASP agreed within 0.05 eV on a centre and 1 point on a share nine times in ten, but another choice of orbitals often changes a share by 10 to 60% of itself, and typically moves a centre by 0.1 eV, or by 0.3 for an early metal's d and 0.7 for a metal's p."}, "notes": ["Our DFT code projects the states on free atoms' orbitals, made orthogonal by Löwdin's method, and our own script averages over energy, so counts and shares are approximate.", "A shell's centre is the mean energy of the middle 80% of its filled states, over all its element's atoms, and its marks are the means around their 10% and 90% points. Its count includes its share of the bonds, so a formally empty shell has one too.", "Energies are from the Fermi level, and states are counted down to −12 eV. A shell may have gaps between its marks, so its centre is a mean and needn't be a level. Weight in a distant band can pull a mark far out, and the centre too.", "Densities of states are of both spins, and are converged to about 5%, except beside narrow peaks and in dips. Those at the Fermi level are averaged over about 0.1 eV, so beside a steep edge they take in its tail.", "The rest of the states lies in shells that aren't named, such as most elements' outer s, or in no orbital, as between the atoms. Most metals' empty p shells aren't projected on, so their neighbours' counts and shares take in part of that weight.", "These states are calculated without spin–orbit coupling, which would split Pt 5d."], "caution": "The crystal's structure or ground state is in some doubt; see the notes after the results.", "structure": {"cell": {"a": 3.94}, "sites": [["Pt", "4a", 0, 0, 0]], "relaxed_in": "r²SCAN", "starting_structure": "a measured one from the Crystallography Open Database"}, "values": {"filled_shells": {"Pt 5d": {"electrons_per_atom": 8.9, "centre_eV": -3.41, "lower_mark_eV": -6.2, "upper_mark_eV": -0.6}}, "states_at_the_fermi_level_per_eV_per_atom": 1.92, "mean_states_per_eV_per_atom_in_ranges_from_the_fermi_level": {"−1.5 to 0 eV": 1.3, "−0.3 to 0 eV": 1.9, "0 to 0.3 eV": 1.39, "0 to 1.5 eV": 0.57}, "shares_at_the_fermi_level_percent": {"Pt 5d": 97, "the rest": 3}, "states_at_the_fermi_level_per_eV_per_atom_of_its_element": {"Pt 5d": 1.86}}, "ground_state": {"method": "r²SCAN", "program": "our DFT code", "energy_above_hull_meV_per_atom": 0, "magnetic_order": "none"}, "notes_on_the_results": {"notes": ["Within 1.5 eV of the Fermi level the density of states, per eV and atom and averaged over about 0.1 eV, is highest (1.99) at −0.10 eV. Within 1.5 eV of the Fermi level it is lowest (0.26) at +1.20 eV.", "The remaining notes are on the crystal's structure and ground state.", "Learned potentials relaxed some other structures of this formula and put them higher, and DFT didn't calculate them, so one may still be lower."]}, "run_times": {"this_property": ["Our DFT code, r²SCAN single point with density of states (1 atom, 15×15×15 k-mesh, 29×29×29 k-mesh for the density of states): 3 s on 4 vCPUs (AMD EPYC)."]}}